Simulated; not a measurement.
{"material": "amorphous Mg₃₉Al₃₇Hf₂₄ oxide", "family": "amorphous high-κ oxides", "design": {"base": "Al", "second": "Mg", "second_percent": 39, "third": "Hf", "third_percent": 24, "fourth": null, "fourth_percent": 0, "nitrogen": 0}, "nominal_atomic_percent": {"Al": 15.26, "Hf": 9.9, "Mg": 16.08, "O": 58.76}, "method": "One cell of this glass, which learned potentials quenched from the melt and DFT then relaxed. One cell's values scatter about the glass's. Springs kept the hot anions from pairing. So fast a quench leaves more disorder than a real glass has, and the composition may really crystallise or unmix. VASP then calculated the cells in r²SCAN+rVV10 at one k-point, without spin. A cell counts as relaxed if no force is over 0.15 eV/Å. A learned potential proposes how the ions follow a strain or a field, and directions in which it slides are pinned. That can leave one cell's modulus a fifth too high. The moduli are Voigt's averages, an upper bound. Neighbours are counted within 1.32 times the cation's usual distance to its three nearest anions, and their means are over the cations. The mean bond length averages each kind of bond's median. The formation energy is from the elements' crystals and molecules, whose runs had their own cutoff and k-meshes, with no correction. The electrons' responses are plain r²SCAN's. The spectrum is of independent electrons on a finer mesh, with the empty bands raised by HSE06's shift. Tauc's line is fitted where α is 30,000 to 200,000 per cm, and no gap is given where it ends well below the cells' lowest transitions. The index is at 633 nm, from ε∞ in a finite field, with that spectrum's dispersion.", "check_against_measurements": {"summary": "Against measurements on dense films and bulk glasses of oxides and oxynitrides, this method's mean error, and its root-mean-square error in a change, were: density 1% low and 5% (45 cases); Young's modulus 18% low and 21% (29 cases); index 1% high and 3% (34 cases); dielectric constant κ 3% low and 37% (76 cases); Tauc gap 13% low and 23% (31 cases, and 1 with no value). Over amorphous materials of all sorts, they were 1% high and 2% for 50 bond lengths, and 1% high and 13% for 53 coordination numbers. No formation energy or thermal conductivity was compared.", "properties": {"density": {"bar": "met", "least_change_taken_as_resolved": "12%"}, "Young's modulus": {"bar": "missed, with an error in a change of 21% (23% among films), against a bar of 11% and 64% for predicting no change", "least_change_taken_as_resolved": "26%"}, "refractive index": {"bar": "missed, with an error in a change of 4.1% among films, against a bar of 3.5% and 19% for predicting no change", "least_change_taken_as_resolved": "7%"}, "dielectric constant κ": {"bar": "missed, with an error in a change of 37% (45% among films), against a bar of 15% and 90% for predicting no change", "least_change_taken_as_resolved": "57%"}, "Tauc gap": {"bar": "missed, with an error in a change of 23%, against a bar of 9% and 39% for predicting no change", "least_change_taken_as_resolved": "26%"}, "mean bond length": {"bar": "missed, with an error in a change of 2.7% among films, against a bar of 2% and 22% for predicting no change", "least_change_taken_as_resolved": "4%"}, "mean coordination number": {"bar": "missed, with an error in a change of 13% (15% among films), against a bar of 10% and 69% for predicting no change", "least_change_taken_as_resolved": "17%"}}}, "atoms_in_the_cell": {"Al": 16, "Hf": 10, "Mg": 16, "O": 60}, "density_g_per_cm3": 5.162, "youngs_modulus_gpa": 142.152, "mean_coordination": 5.238, "mean_bond_length_angstrom": 1.981, "formation_energy_ev_per_atom": -3.272, "static_dielectric_constant": 12.693, "refractive_index": 1.81, "tauc_gap_ev": 5.579, "bulk_modulus_gpa": 125.939, "shear_modulus_gpa": 54.179, "electronic_dielectric_constant": 3.206, "hse06_gap_between_levels_at_gamma_ev": 5.323, "failures": [], "structure_from_the_learned_potential": {"cubic_cell_side_angstrom": 10.481, "positions_angstrom": {"Al": [[7.771, 7.817, 2.926], [7.972, 7.057, 6.144], [5.564, 2.806, 4.766], [9.278, 3.62, 7.958], [0.048, 3.753, 4.59], [3.032, 6.934, 7.845], [6.697, 9.227, 0.369], [10.393, 7.295, 4.048], [6.549, 6.328, 0.529], [3.938, 7.838, 10.254], [10.05, 0.414, 4.341], [7.786, 0.685, 2.175], [4.345, 0.184, 4.476], [0.276, 0.222, 1.844], [0.806, 1.739, 6.951], [7.814, 3.735, 2.549]], "Hf": [[2.971, 9.871, 7.201], [3.412, 10.375, 1.271], [2.195, 5.157, 3.323], [0.503, 3.093, 0.929], [5.95, 9.557, 7.785], [5.921, 2.316, 7.584], [0.702, 7.355, 1.289], [5.066, 6.888, 5.49], [0.932, 9.589, 9.509], [3.314, 2.189, 9.337]], "Mg": [[8.81, 0.695, 9.461], [7.784, 4.154, 5.423], [7.256, 9.488, 4.935], [8.707, 7.654, 9.078], [2.198, 8.808, 4.308], [8.382, 1.245, 6.555], [2.205, 2.029, 3.913], [3.372, 5.085, 0.464], [0.314, 6.086, 6.375], [5.019, 2.711, 2.041], [5.343, 5.553, 2.892], [6.193, 5.214, 8.081], [10.227, 8.974, 6.827], [3.019, 4.188, 6.61], [8.907, 5.16, 0.013], [1.174, 5.418, 9.294]], "O": [[2.192, 2.559, 7.616], [2.059, 3.801, 4.941], [8.611, 7.631, 4.617], [4.435, 1.834, 3.783], [9.152, 3.732, 1.282], [9.743, 4.239, 6.372], [0.616, 9.805, 3.484], [0.043, 9.274, 0.835], [4.27, 8.48, 8.482], [9.421, 1.018, 2.773], [10.425, 1.249, 0.207], [10.206, 6.751, 10.088], [7.188, 0.709, 8.034], [4.836, 6.521, 0.664], [2.421, 8.588, 0.52], [0.718, 7.968, 5.481], [7.643, 0.191, 0.506], [7.44, 9.647, 3.039], [6.91, 2.181, 2.297], [6.68, 8.245, 6.437], [2.81, 0.275, 5.363], [4.714, 3.206, 6.236], [4.482, 5.981, 7.248], [9.536, 7.273, 2.444], [2.929, 6.443, 9.577], [2.209, 3.556, 10.236], [8.884, 3.69, 3.941], [9.28, 7.137, 7.25], [6.212, 7.207, 3.763], [5.636, 10.379, 5.608], [1.061, 0.048, 7.341], [4.948, 9.251, 0.463], [1.785, 8.348, 8.125], [10.145, 4.148, 9.363], [0.311, 1.843, 5.184], [7.494, 3.594, 8.001], [6.979, 5.091, 1.653], [6.265, 4.109, 3.883], [3.591, 8.263, 5.993], [4.895, 3.418, 8.932], [7.01, 2.298, 5.716], [9.59, 9.479, 8.714], [9.71, 1.904, 7.804], [6.987, 8.7, 9.194], [0.318, 5.568, 4.408], [1.444, 5.421, 1.286], [3.857, 5.893, 4.33], [1.847, 5.642, 7.399], [7.287, 7.782, 1.182], [3.78, 9.686, 3.133], [9.006, 10.228, 5.584], [6.881, 5.712, 6.2], [3.848, 4.331, 2.203], [1.854, 1.085, 1.974], [4.279, 1.585, 0.638], [7.371, 5.996, 9.505], [0.965, 3.369, 2.887], [1.663, 7.253, 3.119], [4.515, 0.707, 7.941], [2.526, 0.311, 9.602]]}}, "structure_relaxed_by_dft": {"cubic_cell_side_angstrom": 10.468, "positions_angstrom": {"Al": [[7.766, 7.803, 2.917], [7.959, 7.04, 6.141], [5.558, 2.821, 4.756], [9.267, 3.617, 7.954], [0.058, 3.749, 4.586], [3.012, 6.942, 7.852], [6.689, 9.212, 0.368], [10.381, 7.286, 4.042], [6.545, 6.316, 0.519], [3.922, 7.83, 10.248], [10.042, 0.42, 4.327], [7.774, 0.688, 2.163], [4.337, 0.193, 4.484], [0.271, 0.206, 1.833], [0.804, 1.746, 6.943], [7.811, 3.721, 2.549]], "Hf": [[2.949, 9.88, 7.22], [3.401, 10.363, 1.261], [2.193, 5.153, 3.327], [0.523, 3.048, 0.934], [5.931, 9.541, 7.767], [5.914, 2.308, 7.563], [0.711, 7.34, 1.281], [5.058, 6.886, 5.496], [0.9, 9.61, 9.507], [3.327, 2.185, 9.324]], "Mg": [[8.774, 0.691, 9.423], [7.782, 4.154, 5.413], [7.247, 9.466, 4.923], [8.691, 7.636, 9.071], [2.199, 8.802, 4.312], [8.377, 1.239, 6.535], [2.211, 2.021, 3.942], [3.361, 5.072, 0.47], [0.316, 6.083, 6.369], [5.008, 2.712, 2.034], [5.344, 5.557, 2.897], [6.17, 5.191, 8.08], [10.216, 8.958, 6.827], [3.016, 4.19, 6.616], [8.896, 5.131, 0.035], [1.167, 5.394, 9.286]], "O": [[2.2, 2.549, 7.607], [2.052, 3.804, 4.949], [8.603, 7.616, 4.615], [4.423, 1.843, 3.788], [9.15, 3.675, 1.283], [9.739, 4.237, 6.369], [0.647, 9.82, 3.47], [0.026, 9.247, 0.843], [4.241, 8.474, 8.488], [9.412, 1.016, 2.751], [10.428, 1.201, 0.147], [10.193, 6.73, 10.078], [7.185, 0.693, 8.007], [4.833, 6.51, 0.656], [2.407, 8.586, 0.527], [0.724, 7.965, 5.471], [7.625, 0.198, 0.493], [7.43, 9.636, 3.023], [6.894, 2.177, 2.3], [6.677, 8.232, 6.428], [2.801, 0.3, 5.368], [4.717, 3.233, 6.227], [4.465, 5.988, 7.252], [9.526, 7.269, 2.441], [2.899, 6.441, 9.586], [2.206, 3.545, 10.22], [8.883, 3.688, 3.937], [9.269, 7.121, 7.245], [6.213, 7.2, 3.763], [5.629, 10.36, 5.61], [1.038, 0.056, 7.336], [4.938, 9.239, 0.466], [1.758, 8.345, 8.109], [10.137, 4.124, 9.365], [0.313, 1.843, 5.176], [7.487, 3.579, 7.993], [6.996, 5.082, 1.642], [6.274, 4.117, 3.876], [3.599, 8.281, 5.988], [4.89, 3.428, 8.91], [7.0, 2.293, 5.699], [9.556, 9.458, 8.696], [9.694, 1.905, 7.787], [6.963, 8.679, 9.179], [0.322, 5.566, 4.401], [1.434, 5.391, 1.294], [3.848, 5.9, 4.325], [1.841, 5.635, 7.401], [7.283, 7.769, 1.174], [3.766, 9.698, 3.129], [8.996, 10.211, 5.56], [6.863, 5.697, 6.2], [3.854, 4.331, 2.204], [1.831, 1.11, 1.913], [4.278, 1.582, 0.638], [7.371, 5.978, 9.488], [0.975, 3.357, 2.892], [1.666, 7.245, 3.113], [4.521, 0.717, 7.937], [2.551, 0.295, 9.548]]}}, "run_times": ["melt and quench on the learned potential PET-MAD-S 1.6 (with VASP's single points, to correct its pressure), 6 runs (97 to 104 atoms): 6,659 to 6,924 s each on 4 vCPUs (AMD EPYC).", "r²SCAN+rVV10 relaxation in VASP, 6 runs (97 to 104 atoms): 244 to 575 s each on 16 vCPUs (AMD EPYC, Intel Xeon).", "r²SCAN response to a field in VASP, 4 runs (97 to 104 atoms): 552 to 1,332 s each on 16 vCPUs (AMD EPYC, Intel Xeon).", "r²SCAN+rVV10 force constants in VASP, 4 runs (97 to 104 atoms): 451 to 988 s each on 16 vCPUs (AMD EPYC, Intel Xeon).", "r²SCAN+rVV10 elastic constants in VASP, 6 runs (97 to 104 atoms): 714 to 1,329 s each on 16 vCPUs (AMD EPYC, Intel Xeon).", "HSE06 levels in VASP, 4 runs (97 to 104 atoms): 93 to 226 s each on 16 vCPUs (Intel Xeon).", "r²SCAN optical spectrum in VASP, 4 runs (97 to 104 atoms): 377 to 817 s each on 16 vCPUs (AMD EPYC, Intel Xeon)."]}